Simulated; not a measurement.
{"formula": "K2IrCl5·H2O", "space_group": "Pnma", "property": "lattice thermal conductivity", "of": {"temperature_K": 300}, "method": {"name": "the phonons' Boltzmann equation with three-phonon, four-phonon and isotope scattering, and wave-like tunnelling between branches, on forces from r²SCAN", "program": "The DFT code, phono3py 4.13 and FourPhonon 1.3, with our own scripts for the force constants", "known_error": "In our tests near 300 K, some in PBEsol, crystals that were too anharmonic for this method or had imaginary modes came out at 0.3 to 4 times the measured value."}, "notes": ["The crystal is taken as perfectly ordered, and any mixing of its elements on one kind of site, as in a solid solution, would usually lower the conductivity, and greatly if their masses differ widely.", "An element's sites are numbered in the order in which the structure lists them.", "Wavevectors q are in the reciprocal axes of the conventional cell.", "The values leave out spin–orbit coupling.", "The remaining notes are on the crystal's structure and ground state.", "In our tests on compounds of Rh, Ir, Pd, Pt or Au with oxygen or a halogen, the gap in r²SCAN was typically 30 to 50% narrower than HSE06's, which may itself be too wide.", "With spin–orbit coupling a gap in r²SCAN is usually too narrow, so it needn't be nearer the real one than the gap without."], "caution": "Some of these results are doubtful; see the notes after them.", "values": {"conductivity_W_per_m_K": null}, "structure": {"cell": {"a": 13.592, "b": 9.084, "c": 7.57}, "sites": [["K", "8d", 0.1546, 0.0019, 0.1203], ["Ir", "4c", 0.3966, 0.25, 0.1971], ["O", "4c", 0.028, 0.25, 0.4439], ["H", "8d", 0.0383, 0.1634, 0.5191], ["Cl", "4c", 0.2529, 0.25, 0.3647], ["Cl", "4c", 0.3055, 0.25, 0.9304], ["Cl", "4c", 0.4908, 0.25, 0.4589], ["Cl", "8d", 0.101, 0.0094, 0.6998]], "relaxed_in": "r²SCAN", "starting_structure": "a calculated one from the Materials Project"}, "ground_state": {"method": "r²SCAN", "program": "dft", "energy_above_hull_meV_per_atom": 0, "magnetic_order": "none"}, "notes_on_the_results": {"notes": ["The conductivity isn't settled, since the calculation gives its phonons a mean width of 12.4% of their frequencies, which is too wide for the method, whose limit is 8%. That width may be the method's error, since the crystal has stiff bonds, with phonons up to 3451 cm⁻¹, and where such bonds swing, as in a molecular ion, this method can overstate four-phonon scattering. Without four-phonon scattering, whose calculated rates are unsure once they are so high, the mean width would be 6.1%. The fitted force constants give no imaginary phonon.", "The solution itself came to 0.54 W/(m K), as a mean over directions. That and the figures below may be far off, and count as no values. In our tests, crystals that were too anharmonic mostly came out at 0.4 to 0.9 times their measured conductivities, but CuI at 4 times. The force constants were fitted to the forces in 36 randomly displaced supercells, with Born charges found by perturbation theory with r²SCAN.", "By direction, the solution came to 0.39 W/(m K) along a, 0.73 along b and 0.50 along c.", "The heat capacity is 1.57 MJ/(m³ K). In displacements as large as classical thermal motion's, the cubic forces are 21% of the harmonic ones. The strongest bonds set that figure, which says little of a loosely held atom. Over all the modes, most of which carry little heat, the phonons' widths are on average 12.4% of their frequencies, and would be 6.1% without four-phonon scattering. Four-phonon collisions make 21% of the scattering of those that carry the heat.", "Half of the heat is carried by phonons below 21 cm⁻¹, and nine tenths below 55, in a spectrum that reaches 3451 and whose widest gap runs from 1626 to 3390. Half is carried by free paths of over 11 nm, in modes that hold 0.43% of the heat capacity. Half is carried by phonons that are faster than 1.6 km/s, and half by those that live longer than 6.7 ps. These medians follow whichever modes still carry the heat, so more scattering can raise them.", "By frequency, in steps of 20 cm⁻¹ from zero, the shares of the heat are 42, 43, 7, 2, 1 and 1%, with 4% above 120. By branch, counted from the lowest at each wavevector, the first 6 carry 30, 24, 21, 3, 4 and 1%, and the other 126 together 16%.", "These are the 8 modes with the largest shares of the heat on this mesh of 105 wavevectors, each with its number of equivalent wavevectors, its frequency, speed and lifetime, and their joint share: branch 3 at q = (0, 1/5, 0), ×2, 21 cm⁻¹, 2.7 km/s, 15 ps, 7.3%; branch 3 at q = (0, 0, 1/7), ×2, 15 cm⁻¹, 2.3 km/s, 18 ps, 5.0%; branch 1 at q = (0, 1/5, 1/7), ×4, 10 cm⁻¹, 1.5 km/s, 18 ps, 4.0%; branch 1 at q = (1/3, 1/5, 1/7), ×8, 18 cm⁻¹, 1.6 km/s, 6.7 ps, 3.7%; branch 2 at q = (1/3, 0, 0), ×2, 15 cm⁻¹, 1.8 km/s, 14 ps, 3.5%; branch 1 at q = (0, 0, 1/7), ×2, 11 cm⁻¹, 1.8 km/s, 21 ps, 3.3%; branch 1 at q = (1/3, 1/5, 0), ×4, 17 cm⁻¹, 1.5 km/s, 13 ps, 3.3%; branch 2 at q = (0, 1/5, 0), ×2, 14 cm⁻¹, 1.9 km/s, 13 ps, 3.2%. The modes nearest Γ also stand for the longer waves that the mesh misses, so their shares, and those of the lowest frequencies, depend on the mesh. The four-phonon rates are sampled at random, so the lifetime and share of a mode that is scattered mostly that way can be far off.", "It would be 18% higher without four-phonon scattering, 1% higher with one isotope of each element, and the same by relaxation times. Tunnelling between modes gives 55% of it, or 0.30 W/(m K), which is left out of the shares of the heat above. Our own correction for the longest sound waves, which phono3py's mesh samples poorly, gives 10% of the conductivity. In grains of 100 nm, whose walls scatter every phonon, it is 0.51 W/(m K), or 94% as much. That includes 0.30 W/(m K) of tunnelling, which was calculated again with the walls' scattering added to the modes' widths. Of the heat in those grains, tunnelling aside, half is carried below 22 cm⁻¹ and nine tenths below 61, and the lowest three branches carry 72%. With tunnelling, the conductivity within such a grain is 0.36 W/(m K) along a, 0.69 along b and 0.47 along c. Tunnelling isn't calculated again for the mean values without four-phonon scattering and with one isotope of each element, but is held at 0.30 W/(m K).", "By the fitted force constants, the lowest optical mode at Γ is 35 cm⁻¹, with 73% of its kinetic energy on Cl (41% on Cl4 and 15% on Cl2) and 25% on K; and the lowest mode of the waves that double the cell, at q = (1/2, 0, 0), is 21 cm⁻¹, moving the atoms mostly along b, with 40% of its kinetic energy on Ir, 40% on Cl (17% on Cl4) and 16% on K. Under 40 cm⁻¹ the fit can be off by tens of cm⁻¹, and can hide a weak instability. A mode can be low because its atoms are heavy, so these shares needn't show which atom is held most loosely.", "At 300 K its phonons are strongly damped. Heat then also shifts their frequencies, which is left out, and can change the value by a third or more. The widths and the four-phonon share may be too high, and the conductivity too low, since the crystal has stiff bonds, with phonons up to 3451 cm⁻¹, and where such bonds swing, as in a molecular ion, this method can overstate four-phonon scattering. Hydrogen's zero-point motion is large, and its effect on the force constants is left out. In our test, r²SCAN gave LiH 1.5 times its measured conductivity, and NaH 3 times a pressed pellet's.", "A separate calculation of its harmonic spectrum, by frozen waves, found no imaginary mode at its own wavevectors.", "The remaining notes are on the crystal's structure and ground state.", "The ground state's band edges weren't searched for again with spin–orbit coupling, so its gap with that may be too wide."]}, "run_times": {"this_property": ["Drawing of randomly displaced supercells: 3 s on 4 vCPUs (AMD EPYC).", "r²SCAN single point, 40 runs: from 6 s (132 atoms, 1 k-point) to 66 s (220 atoms, 2 k-points) on 16 vCPUs, summing to 20 min.", "r²SCAN DFPT permittivity and Born charges with their ground state (44 atoms, 18 k-points, further k-points of its own for the field's response): 78 s on 16 vCPUs (Intel Xeon).", "phono3py and FourPhonon, phonon Boltzmann transport with three-phonon scattering and randomly sampled four-phonon processes, after a fit of force constants to given forces (44 atoms, 105 three-phonon q-points): 7.3 min on 16 vCPUs (Intel Xeon).", "Together these used 7.5 vCPU-hours."]}}